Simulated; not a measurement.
{"formula": "V2NiRh", "space_group": "P4/mmm", "property": "relaxed structure and formation energy", "method": {"name": "r²SCAN", "program": "dft", "known_error": "On alloys and other crystals with few anions or none in our tests, it missed measured formation enthalpies by 0.05 eV per atom and volumes by 1.5% on average. Its competing phases and elements may have used any of our builds. Put on one zero, their energies agreed within 0.13 meV per atom in nine of ten, but about one magnetic run in fifty ended in another state."}, "notes": ["A learned potential took the relaxation's first steps, and DFT finished it. No distortion of lower symmetry was looked for, except any that an order of spins or orbitals brings, so the crystal may be unstable against one.", "The hull is built from a list of measured and predicted phases of these elements, in the same method. Most of those were relaxed by a learned potential and then loosely by DFT, which in a few left the potential's cell as it was.", "In our tests the cohesive energies of 22 transition metals missed by 0.4 eV per atom on average, and a compound carries its elements' errors in proportion.", "The states at the Fermi level are averaged over about 0.1 eV.", "The formation energy is relative to bcc V, ferromagnetic fcc Ni and fcc Rh.", "Our list of phases has no other structure of this formula, so none was compared."], "structure": {"cell": {"a": 3.676, "c": 3.699}, "sites": [["V", "2e", 0, 0.5, 0.5], ["Ni", "1a", 0, 0, 0], ["Rh", "1c", 0.5, 0.5, 0]], "relaxed_in": "r²SCAN", "before_relaxation": {"source": "a calculated one from the Alexandria database", "space_group": "P4/mmm", "cell": {"a": 3.702, "c": 3.747}, "sites": [["V", "2e", 0, 0.5, 0.5], ["Ni", "1a", 0, 0, 0], ["Rh", "1c", 0.5, 0.5, 0]]}}, "values": {"formation_energy_eV_per_atom": -0.308, "energy_above_hull_meV_per_atom": 36, "cohesive_energy_eV_per_atom": 5.17, "band_gap_eV": 0.0, "states_at_fermi_level_per_eV_per_atom": 0.9, "unenhanced_sommerfeld_coefficient_mJ_per_K2_per_mol_of_atoms": 2.13, "density_g_per_cm3": 8.75, "volume_Å3_per_atom": 12.49, "magnetic_order": "none", "list_of_orders": [{"order": "spins opposed in all of the V–V pairs at 2.60 Å (0.2 μB on V)", "energy_meV_per_magnetic_atom": -0.5}, {"order": "no moments", "energy_meV_per_magnetic_atom": 0}], "dimensions_of_bonding": 3, "is_polar": false, "nearest_neighbours_Å": {"Ni–Rh": 2.6, "V–V": 2.6}, "neighbours": {"V": "4 V at 2.60 Å, 4 Ni at 2.61 Å and 4 Rh at 2.61 Å [cuboctahedron]", "Ni": "4 Rh at 2.60 Å and 8 V at 2.61 Å [cuboctahedron]", "Rh": "4 Ni at 2.60 Å and 8 V at 2.61 Å [cuboctahedron]"}, "shortest_distances_of_other_pairs_Å": {"Ni–Ni": 3.68, "Rh–Rh": 3.68}, "lowest_mixture_of_other_formulas": [{"formula": "VNi3", "space_group": "I4/mmm", "share_of_atoms": 0.333, "formation_energy_eV_per_atom": -0.223, "structure_is_from": "the Materials Project"}, {"formula": "V3Rh", "space_group": "Pm-3n", "share_of_atoms": 0.333, "formation_energy_eV_per_atom": -0.365, "structure_is_from": "the Materials Project"}, {"formula": "VRh", "space_group": "Cmmm", "share_of_atoms": 0.333, "formation_energy_eV_per_atom": -0.442, "structure_is_from": "the Materials Project"}], "energy_above_that_mixture_meV_per_atom": 36}, "notes_on_the_results": {"notes": ["This is the lowest state found from seven collinear starts. The list's distances and energies, per V, are from rougher runs with fewer k-points, on the structure relaxed from parallel spins. With the two compared states relaxed and with the full k-points, none of them keeps its moments."]}, "run_times": {"relaxation_and_ground_state": ["The learned potential PET-OMat, first guess at the structure, which DFT may not use (4 atoms): 10 s on 4 vCPUs (AMD EPYC).", "r²SCAN single point, 10 runs: from 6 s (4 atoms, 864 k-points, light settings) to 22 s (8 atoms, 432 k-points, spin-polarised, light settings) on 4 vCPUs, summing to 2.2 min.", "r²SCAN relaxation (4 atoms, 686 k-points, 5 steps): 14 s on 4 vCPUs (Intel Xeon).", "r²SCAN relaxation, 3 runs (4 atoms, 4,056 k-points, 5 steps): from 11 s to 33 s (spin-polarised) on 16 vCPUs (AMD EPYC), summing to 76 s.", "r²SCAN single point with band energies (4 atoms, 864 k-points, bands at 370 k-points): 17 s on 4 vCPUs (Intel Xeon).", "Together these used 32 vCPU-minutes."]}}